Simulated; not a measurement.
{"property": "capture of carriers at a defect's level", "host": "β-Ga₂O₃", "formula": "Ga2O3", "space_group": "C2/m", "defect": "C on a site of O next to Cl on a site of O", "symbol": "C_O–Cl_O", "level": "(0/-1)", "lies_on": "site 1 of O's 3 kinds (3 Ga at a mean 1.91 Å in the crystal) and site 2 of O's 3 kinds (4 Ga at a mean 2.01 Å in the crystal)", "series": ["Capture at the levels of C_O–Cl_O in β-Ga₂O₃", "Capture at the (0/-1) level of C_O in β-Ga₂O₃, alone and with a neighbouring defect", "Capture at the (0/-1) level of Cl_O in β-Ga₂O₃, alone and with a neighbouring defect"], "method": "Every value is calculated by DFT, and not measured, in our plane-wave PAW DFT code. Each is under its method's name: the screened hybrid HSE06; DD-r²SCAN, which is r²SCAN with a share of 1/ε∞ = 0.265 of unscreened exact exchange; the middle-range hybrid HISS; or plain r²SCAN, whose gap is too narrow. The cell has 170 sites, on r²SCAN's lattice, with one mean-value k-point and smooth cutoffs centred on 510 eV (HSE06 and HISS) and 540 eV (DD-r²SCAN and r²SCAN). Each charge's start came from a search of many sites, shapes and spins in r²SCAN and HSE06, on an earlier build. HSE06 relaxed those starts. To find two states that a downhill path joins, one charge's structure is then given the other charge and relaxed. Each method relaxed both states at those spins, and followed each along the line through the minima, with closed shells kept unpolarised. Lower electronic states were searched for at both minima's structures, and not at the other points. The points take a looser SCF tolerance than the default, which moved a test's energy by under 0.2 meV. Where the carrier leaves its orbital on the defect, the difference of the two curves is extended as a straight line. Levels have Kumagai and Oba's correction (Phys. Rev. B 89, 195205), and count from that method's own band edges. The ions beyond the cell are added, as a second vibration that a point charge displaces, to the relaxation energies, Huang–Rhys factors, light, barriers and cross-sections. Cross-sections follow Alkauskas, Yan and Van de Walle (Phys. Rev. B 90, 075202), on each method's anharmonic curves. All take HSE06's electron–phonon coupling with the bands within 26 meV of the edge, uncorrected for the cell's charge, and a point charge's Sommerfeld factor at HSE06's harmonic mean mass. That analysis is by our own code. There is no spin–orbit coupling, dispersion term, vibrational entropy or narrowing of the gap by vibrations.", "lab_check": {"result": "This kind missed most of the marks that were set before it was compared with measurements. Only its levels passed. The figures are HSE06's, mostly for Si, Ge and GaN, and no gate oxide or silicon nitride was checked.", "levels": "Passed in HSE06 and DD-r²SCAN, and missed in the other two. 55 of 57 were found, and missed by 0.13 eV on average (10% of the gap), and by up to 0.67. DD-r²SCAN's missed by 0.13, HISS's by 0.18 and r²SCAN's by 0.28. Differences within a host missed by 0.14 eV, which is 90% of their mean size, though those over 0.2 eV had the right sign in 93% of pairs. The only three in oxides (Ga₂O₃ and ZnO) were all about 0.4 eV too shallow (34 to 71% of their depth). HSE06's gaps of GaN and AlN are 8% too narrow, and the other hybrids' 5 to 16% too wide. Oxides' gaps may be further off.", "relaxation_energies": "Missed. 20 were too large by 0.17 eV on average (53% of the measured mean), as an offset and not a factor, and the other hybrids' were larger still. In GaN about 0.07 eV of that comes from how the measured ones are defined. Changes within a host were good to 28%, and those over 0.1 eV had the right sign in 96% of pairs. Ten phonon energies were 37% too low, largely as they leave out the ions beyond the cell.", "light": "Missed. All 16 energies were too low, by 0.45 eV on average (17%; DD-r²SCAN's missed by 12% and HISS's by 11%) and by up to 1.3 in ZnO, though changes over 0.2 eV within a host all had the right sign. Ten widths in GaN were within 11% on average, but their order was unreliable.", "cross_sections": "Missed badly. 30 of 44 got a value. The 16 that release under three times their relaxation energy were off by a median factor of 10, and by up to 10⁵. The other 14 were off by a median factor of about 6,000, and by up to 10¹⁰ or more, nearly all too low, as were all 7 at attractive centres.", "barriers": "Missed. The cross-sections' own had a value for only 11, which missed by 0.02 eV on average, or as much as their size. Of the 16 classical barriers on the curves, 8 were under 0.1 eV, and the rest were 0.12 to 2.3 eV. So a high barrier or a small cross-section here doesn't show that the real capture is slow."}, "known_error": "A random sample, of 69 levels of 25 defects, was repeated in HSE06 in a cell about twice as large, at one k-point. In gaps over 2 eV the levels moved by 0.3% of the gap on average, the relaxation energies by 1.5% of their mean and the barriers by 5% of theirs. In narrower gaps those were 1.3%, 7% and 27%, the last mostly in a few cases. Cross-sections typically moved under twofold, but at worst by over 10⁵ (in Ge). By the later, fuller set of those repeats, about one in nine distances between the minima, and one in seven Huang–Rhys factors, moved by 10% or more. Searching 26 crossings in all coordinates changed their barriers by about 20% of their mean, and lowered 5 by over 0.1 eV. In a small cell, VASP's HSE06 repeated 172 sums of the two relaxation energies to 0.3% of their mean in the wider gaps, and to 0.5% in the narrower. In one more it ended in another electronic state, and was 55% higher. A barrier that rests on an extended curve is rough. Searching 61 defects again, with three times the random moves, found a lower state at 7 of their 183 stable charges (4%).", "definitions": "Q is the mass-weighted distance along the straight line from the higher charge's minimum (x = 0) to the lower's (x = 1). A charge's relaxation energy is its energy at the other's structure above its own minimum. Its phonon energy is from the cell's curvature along Q about that minimum, and its Huang–Rhys factor counts the phonons in its relaxation. A barrier on the curves is the least classical energy at which the two states meet, with the carrier at its band's edge. Tunnelling or a crossing off the line can make a real activation energy far lower, and a repulsive centre's field adds to it. Marcus's is (released − λ)²/4λ, for the mean relaxation energy λ, where the two are within twofold. A capture is inverted if it releases more than the final charge's relaxation energy. Light's energies are vertical ones, between the level and that band's edge. They're given where they lie in the gap and both charges keep the carrier on the defect, and don't show that it glows. A width is at half height, for a Gaussian. It takes one vibration along the line for all those in the cell, and so is narrower than they would give wherever soft and stiff ones both take part. A cross-section is for direct capture by many phonons alone, into one final structure, and is the coefficient over √(3kT/m), with the density-of-states mass. It leaves out capture through excited or hydrogen-like states, other vibrations, Auger capture and light, so a real one can be far larger. The carrier is taken to be in its band, though many oxides trap holes by themselves. A host's atom between the sites, with an empty site beside it, has sometimes just swung aside by about 1 Å, with its bonds whole. A small v is a vacancy.", "notes_with_values_in_HSE06_unless_they_name_another_method": ["In this host HSE06 traps a hole with no defect, about 0.24 eV from its band's edge. So a defect binds one only by as much as its level is deeper than that.", "Some of these results are doubtful; see the notes after them."], "band_gap_eV": {"HSE06": 4.21, "DD-r²SCAN": 5.54, "HISS": 5.39, "r²SCAN": 3.02}, "level_above_valence_band_eV": {"HSE06": 2.73, "DD-r²SCAN": 3.53, "HISS": 3.38, "r²SCAN": 1.98}, "distance_between_the_minima_u½Å": {"HSE06": 2.89, "DD-r²SCAN": 3.19, "HISS": 3.37, "r²SCAN": 2.69}, "longest_move_of_an_atom_Å": {"HSE06": 0.21, "DD-r²SCAN": 0.24, "HISS": 0.25, "r²SCAN": 0.2}, "part_of_each_relaxation_energy_from_ions_beyond_the_cell_eV": 0.3, "states": [{"charge": 0, "net_spin_μB": 1, "structure_in_HSE06": "One C lies on a 4-fold site of O, with 4 Ga at 1.91 to 2.19 Å. One Cl lies 0.47 Å from a 3-fold site of O, with 3 Ga at 2.21 to 2.49 Å and 2 O at 2.81 Å. Those two atoms are 2.92 Å apart.", "relaxation_energy_eV": {"HSE06": 1.13, "DD-r²SCAN": 1.24, "HISS": 1.3, "r²SCAN": 1.01}, "phonon_energy_meV": {"HSE06": 30, "DD-r²SCAN": 29, "HISS": 29, "r²SCAN": 29}, "Huang_Rhys_factor": {"HSE06": 32.0, "DD-r²SCAN": 36.0, "HISS": 39.0, "r²SCAN": 28.0}}, {"charge": -1, "net_spin_μB": 0, "structure_in_HSE06": "One C lies on a 4-fold site of O, with 4 Ga at 1.89 to 1.95 Å. One Cl lies 0.51 Å from a 3-fold site of O, with 3 Ga at 2.20 to 2.51 Å and 2 O at 2.80 Å. Those two atoms are 2.94 Å apart.", "relaxation_energy_eV": {"HSE06": 1.24, "DD-r²SCAN": 1.36, "HISS": 1.44, "r²SCAN": 1.13}, "phonon_energy_meV": {"HSE06": 32, "DD-r²SCAN": 31, "HISS": 31, "r²SCAN": 33}, "Huang_Rhys_factor": {"HSE06": 33.0, "DD-r²SCAN": 38.0, "HISS": 41.0, "r²SCAN": 29.0}}], "electron_capture": {"reaction": "C_O–Cl_O(0) + e⁻ → C_O–Cl_O(-1)", "centre": "neutral", "energy_released_eV": {"HSE06": 1.48, "DD-r²SCAN": 2.01, "HISS": 2.01, "r²SCAN": 1.04}, "barrier_on_the_curves_eV": {"HSE06": 0.01, "DD-r²SCAN": 0.08, "HISS": 0.06, "r²SCAN": 0.0}, "Marcus's_barrier_eV": {"HSE06": 0.02, "DD-r²SCAN": 0.1, "HISS": 0.07, "r²SCAN": 0.0}, "emitted_light_eV": {"HSE06": 0.24, "DD-r²SCAN": 0.65, "HISS": 0.56}, "absorbed_light_that_frees_the_carrier_eV": {"HSE06": 2.6, "DD-r²SCAN": 3.25, "HISS": 3.31, "r²SCAN": 2.05}, "direct_multiphonon_cross_section_at_300_K_cm²": {"HSE06": 1.7e-16, "DD-r²SCAN": 3.1e-17, "HISS": 6e-17, "r²SCAN": 1.8e-16}, "its_range_among_the_hybrids_in_decades": 0.7, "in_HSE06": {"coupling_eV_per_u½Å": 0.0049, "coupling_taken_at": "C_O–Cl_O(-1)", "Sommerfeld_factor_at_300_K": 1.0, "coefficient_at_300_K_cm³_per_s": 3.9e-09, "cross_section_cm²": {"150 K": 2.4e-16, "450 K": 1.4e-16}, "its_activation_energy_near_300_K_eV": -0.01}}, "hole_capture": {"reaction": "C_O–Cl_O(-1) + h⁺ → C_O–Cl_O(0)", "centre": "attractive", "energy_released_eV": {"HSE06": 2.73, "DD-r²SCAN": 3.53, "HISS": 3.38, "r²SCAN": 1.98}, "barrier_rests_on_an_extended_curve_in": "HSE06, DD-r²SCAN, HISS and r²SCAN", "Marcus's_barrier_eV": {"HSE06": 0.51, "DD-r²SCAN": 0.96, "HISS": 0.74, "r²SCAN": 0.19}, "emitted_light_eV": {"HSE06": 1.6, "DD-r²SCAN": 2.29, "HISS": 2.08, "r²SCAN": 0.97}, "its_width_at_0_K_eV": {"HSE06": 0.5, "DD-r²SCAN": 0.51, "HISS": 0.51, "r²SCAN": 0.48}, "absorbed_light_that_frees_the_carrier_eV": {"HSE06": 3.97, "DD-r²SCAN": 4.89, "HISS": 4.83}, "doubts_on_the_cross_section": "An attractive centre often captures much faster through its hydrogen-like states.", "direct_multiphonon_cross_section_at_300_K_cm²": {"HSE06": 3e-20, "DD-r²SCAN": "under 1e-24", "HISS": 3.6e-23, "r²SCAN": 2.2e-16}, "in_HSE06": {"coupling_eV_per_u½Å": 0.014, "coupling_taken_at": "C_O–Cl_O(0)", "Sommerfeld_factor_at_300_K": 28.0, "coefficient_at_300_K_cm³_per_s": 1.8e-13, "cross_section_cm²": {"150 K": 6.8e-21, "450 K": 2e-19}, "its_activation_energy_near_300_K_eV": 0.1}}, "agreement_between_methods": {"the_level_lies": {"in the gap's upper half": "HSE06, DD-r²SCAN, HISS and r²SCAN"}, "the_lower_barrier_on_the_curves_is": {"the electron's": "HSE06, DD-r²SCAN, HISS and r²SCAN"}, "the_electron's_capture_is": {"inverted": "HSE06, DD-r²SCAN and HISS", "not inverted": "r²SCAN"}, "the_hole's_capture_is": {"inverted": "HSE06, DD-r²SCAN, HISS and r²SCAN"}, "range_of_λ_among_the_hybrids_as_percent_of_its_mean": 15}, "atoms_in_HSE06": {"orbital_that_takes_the_carrier": "By Löwdin's projections at x = 0.5 and one k-point, which can make like atoms differ, it has 53% on C1 (mostly p) and 10% on Ga4 (mostly p), and 1% on the half of the atoms that is furthest from the defect.", "bonds_and_near_distances_that_change_most_Å_from_0_to_-1": ["Ga4–C1 2.195 → 1.936", "Ga4–O2 2.092 → 2.343", "Ga4–O1 2.092 → 2.343", "Ga7–O2 2.030 → 1.954", "Ga6–O1 2.016 → 1.945", "Ga4–O5 1.909 → 1.968"], "columns": "atom | place at x = 0, in Å from the defect's middle | move to x = 1, in Å | moments at x = 0 and 1, in μB | Bader charges likewise", "nearest_atoms": ["C1 | 0.49 0.00 -1.37 | -0.14 0.00 -0.04 | 0.54 0.00 | -1.34 -1.61", "Cl1 | -0.49 0.00 1.37 | -0.03 0.00 0.02 | 0.01 0.00 | -0.66 -0.67", "Ga2 | 0.34 -1.65 -0.29 | -0.02 0.03 -0.03 | 0.03 0.00 | 1.85 1.81", "Ga3 | 0.33 1.65 -0.30 | -0.01 -0.03 -0.04 | 0.03 0.00 | 1.85 1.81", "Ga4 | -1.56 0.00 -2.15 | 0.18 0.00 -0.12 | 0.11 0.00 | 1.96 1.82", "Ga5 | 0.52 0.00 3.34 | -0.01 0.01 0.00 | 0.00 0.00 | 1.93 1.92", "O1 | -1.74 -1.58 -0.79 | 0.00 -0.16 0.05 | 0.03 0.00 | -1.34 -1.36", "O2 | -1.74 1.59 -0.80 | 0.00 0.16 0.05 | 0.03 0.00 | -1.34 -1.36", "O3 | -1.17 1.52 -3.32 | -0.04 0.08 -0.07 | 0.04 0.00 | -1.33 -1.35", "O4 | -1.18 -1.52 -3.32 | -0.05 -0.09 -0.07 | 0.04 0.00 | -1.33 -1.35", "Ga6 | -1.53 -3.05 -2.16 | -0.01 -0.02 0.01 | 0.00 0.00 | 2.05 2.06", "Ga7 | -1.53 3.05 -2.19 | -0.01 0.01 0.01 | 0.00 0.00 | 2.05 2.05", "O5 | -3.44 0.01 -2.51 | 0.10 0.00 0.02 | 0.00 0.00 | -1.34 -1.33"]}, "curves_in_HSE06": {"columns": "x | Q in u½Å | the cell's energy in eV above its own minimum, of C_O–Cl_O(0) | of C_O–Cl_O(-1). Brackets mark a point that the curve leaves out, as one charge's electrons are changing their state there or before it, and a dash one that wasn't obtained.", "points": ["-1.54 | -4.44 | 2.640 | (5.486)", "-1.17 | -3.40 | 1.432 | (4.106)", "-0.80 | -2.32 | 0.623 | 2.897", "-0.41 | -1.17 | 0.151 | 1.805", "0.00 | 0.00 | 0.000 | 0.940", "0.25 | 0.72 | 0.054 | 0.540", "0.50 | 1.45 | 0.211 | 0.246", "0.75 | 2.17 | 0.470 | 0.063", "1.00 | 2.89 | 0.830 | 0.000", "1.37 | 3.98 | 1.560 | 0.153", "1.74 | 5.02 | (2.356) | 0.618", "2.09 | 6.04 | – | 1.419", "2.44 | 7.07 | – | 2.619"]}, "host_crystal": {"primitive_cell_Å": ["0.0000 3.0398 0.0000", "-1.3888 0.0000 5.6410", "6.1283 -1.5199 0.0022"], "supercell_matrix": [[-2, -2, -1], [-4, 1, 0], [1, -1, -2]], "nearest_image_Å": 12.6, "means_over_directions_in_r²SCAN": {"optical_permittivity": 3.78, "static_permittivity": 11.0, "mean_longitudinal_optical_phonon_meV": 80}, "masses_of_one_band_and_valley_in_HSE06": {"electron": {"density_of_states": 0.27, "harmonic_mean": 0.27}, "hole": {"density_of_states": 3.7, "harmonic_mean": 3.6}}}, "notes_on_the_results": {"notes_with_values_in_HSE06_unless_they_name_another_method": ["C_O–Cl_O(0) is never the lowest charge (a negative U), by at least 0.49 eV: +1 and -1 are equal at 3.22 eV from the valence band's edge, though their lowest states and its own aren't all on one kind of site."]}, "run_times": ["HSE06 relaxation and search for lower electronic states in our DFT code, 3 runs (170 atoms): 22 to 37 s each on one H100.", "HSE06 in our DFT code: both charges' relaxations, the points of both curves, and the searches for lower electronic states (170 atoms): 211 s on one H100.", "HSE06 relaxation of the perfect supercell, and band edges in the primitive cell, in our DFT code (170 atoms): 19 s on one H200.", "HSE06 electron–phonon couplings with the band edges in our DFT code (170 atoms): 152 s on one H100.", "DD-r²SCAN in our DFT code: both charges' relaxations, the points of both curves, and the searches for lower electronic states (170 atoms): 338 s on one H100.", "DD-r²SCAN relaxation of the perfect supercell, and band edges in the primitive cell, in our DFT code (170 atoms): 17 s on one H200.", "HISS in our DFT code: both charges' relaxations, the points of both curves, and the searches for lower electronic states (170 atoms): 280 s on one H100.", "HISS relaxation of the perfect supercell, and band edges in the primitive cell, in our DFT code (170 atoms): 51 s on one H200.", "r²SCAN in our DFT code: both charges' relaxations, the points of both curves, and the searches for lower electronic states (170 atoms): 1,197 s on 32 vCPUs (AMD EPYC 9755).", "r²SCAN relaxation of the perfect supercell, and band edges in the primitive cell, in our DFT code (170 atoms): 20 s on 32 vCPUs (AMD EPYC)."]}